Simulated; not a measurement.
{"fragment": "CH3CH2O", "formula": "C2H5O", "covered_by": "CO*, 8 in the cell, or 7.8 a nm²", "face": "Ir(111)", "about": "Part of a network of reactions for the thermal atomic layer deposition of Ir on itself. The slab was cut from the crystal at rev-vdW-DF2's lattice (a = 3.859 Å), and is 11.1 Å thick, with its lowest 67% of atoms held. In rev-vdW-DF2's tests of this slab with Cl, CO and an adatom, a finer k-mesh than the energies' moved an energy of adsorption by up to 0.02 eV (1.0%), a wider cell (where the site was the same) by 0.05 eV (2.3%), and more held layers by 0.06 eV (2.9%), where the percentages are of those energies' mean size.", "method": "Plane-wave PAW DFT in our DFT code. rev-vdW-DF2 made the structures and vibrations, from starts that learned potentials proposed, and r²SCAN+rVV10, optB88-vdW and RPBE are single points on those structures. optB88-vdW is close kin to rev-vdW-DF2, so their agreement shows little. RPBE has no dispersion, so it binds large fragments too weakly, to the slab and to each other. A star marks what is adsorbed. Energies are electronic, with no zero-point energy unless they say so. PET-MAD ran with D3 dispersion. The slab is Ir96, with its lowest 64 atoms held, in a cell of 1.03 nm² by 30 Å, with a dipole correction. Its k-mesh is 2×2 shifted for structures and 3×3 shifted for energies, which are extrapolated from a Gaussian smearing of 0.2 eV. Each energy had a search for lower electronic states. rev-vdW-DF2's also tested for a magnet, and the other methods have spin only where it found one. In a bond or a structure the slab's atoms are marked (s) and the layer's (l), and z is from the slab's highest atom under the layer alone. Atoms count as bonded within 1.22 times the sum of their covalent radii plus 0.1 Å, and hollows of different stacking aren't told apart. Wavenumbers are with the slab held still, so by the reduced mass the stretch of a bond to one of its atoms is too low, by up to about half where that atom is much the lighter. The layer is held still too, so the stretch of a heavy atom's bond to one of its light atoms can be several times too low. The layer's copies are spectators, and whatever the equation names is added to them. Every structure has that same count, which stay whole on the slab but are arranged anew, and its energy is taken against the layer alone, as its own search arranged it, which needn't be the lowest way. What is added can squeeze the spectators into the rest of a small cell, which can cost more than on a wide face at this coverage. Only a metal atom that is added, bare or in a complex, may bond to spectators, and not if one of its ligands is their like. Any other bond to one counts as another species, and so as another step. Whether such a layer would form, or last at a process's temperature, isn't tested here.", "the_layer_alone_in_rev-vdW-DF2": {"copies_by_their_bonds": {"C to 1 Ir": 8}}, "known_errors": ["Against 9 binding energies of H, O and small molecules on Ru, Rh and Ir, derived from measurements, the mean absolute error was 0.33 eV (29% of the mean size) in rev-vdW-DF2, 0.49 (43%) in r²SCAN+rVV10, 0.33 (29%) in optB88-vdW and 0.29 (25%) in RPBE. In rev-vdW-DF2, all of them were too strong. RPBE's error is mostly that of NH₃ and two alkanes, which it binds too weakly or not at all. In rev-vdW-DF2, 7 differences between them of over 0.2 eV (0.61 on average) were 25% off, and 100% had the right sign. So rev-vdW-DF2 missed our pass mark (0.2 eV and 25%, with differences under 50% off and 85% right in sign). Trends between faces are barely tested. No measured case had a halogen, a precursor or a large ligand, or was on Mo or a compound.", "That check is of clean faces. Among spectators only two values were checked, water's binding among O on Ru and CO's barrier to burning among O on Rh (with 0.44 of a layer, against the measured 0.5), and the mean absolute error was 0.18 eV (20% of the mean size) in rev-vdW-DF2, 0.33 (37%) in r²SCAN+rVV10, 0.18 (21%) in optB88-vdW and 0.27 (30%) in RPBE. These are too few for a pass.", "A lower arrangement may exist. A fragment that is no step's reactant has seldom had such a start.", "Of 161 random states and tops on covered faces, a search twice as long from another seed found one lower by over 0.1 eV for 29 (18%), by 1.12 eV at most, and only a higher one for 25. It found one for 1 of the 2 that had none.", "In 14 random cases with no spin in the narrower cells, VASP's r²SCAN+rVV10 gave the saddles' heights over their two ends within 0.008 eV of this program's on average (1.0% of their mean size), and 0.04 eV at worst."], "search": "The learned potential PET-MAD relaxed 72 starts, and then 32 changes to the lowest. Some were set aside, as it broke up (2 starts); it bonded to a spectator (1 start). Another learned potential relaxed the lowest again. DFT relaxed 5 of the proposed structures.", "reaction": "2 CH4(g) + H2O(g) → CH3CH2O* + 2.5 H2(g)", "its_energy_eV": {"covered": {"rev-vdW-DF2": 1.69, "r²SCAN+rVV10": 1.69, "optB88-vdW": 1.57, "RPBE": 3.22, "range": "1.65 eV, 81% of their mean size (0.12 eV without RPBE)", "signs": "agree"}, "clean": {"rev-vdW-DF2": 1.48, "r²SCAN+rVV10": 1.48, "optB88-vdW": 1.4, "RPBE": 2.64}}, "rise_from_the_clean_face_eV": {"rev-vdW-DF2": 0.21, "r²SCAN+rVV10": 0.21, "optB88-vdW": 0.17, "RPBE": 0.58, "range": "0.41 eV, 140% of their mean size (0.04 eV without RPBE)", "signs": "agree"}, "in_rev-vdW-DF2": {"bonded": "O to 1 Ir", "bonded_on_the_clean_face": "O to 3 Ir", "bonds_to_the_slab_Å": {"O8–Ir(s)": [1.99]}, "own_bonds_Å": {"C1–H2": 1.1, "C1–H3": 1.1, "C1–H4": 1.1, "C1–C5": 1.52, "C5–H6": 1.12, "C5–H7": 1.13, "C5–O8": 1.4}, "bader_charge_e": -0.33, "bader_charges_e": {"C1": 0.03, "H2": 0.03, "H3": 0.03, "H4": 0.03, "C5": 0.52, "H6": -0.01, "H7": -0.02, "O8": -0.94}, "work_function_eV": {"the_layer_alone": 6.23, "with_it": 5.92}, "wavenumbers_cm-1": "82 111 181 219 246 282 311 568 807 892 995 1077 1105 1204 1260 1350 1388 1425 1441 2560 2678 2964 3036 3044", "to_the_nearest_spectators_Å": ["H6–C(l) 2.73", "O8–C(l) 2.85", "O8–C(l) 2.85"], "structure_Å": "C1 0.00 0.00 4.00; H2 0.04 1.03 4.38; H3 -0.84 -0.53 4.48; H4 0.94 -0.51 4.27; C5 -0.20 0.00 2.50; H6 -1.17 0.48 2.22; H7 -0.30 -1.06 2.10; O8 0.86 0.65 1.85; Ir(s) 0.85 0.70 -0.14; C(l) -3.26 -1.23 1.81; C(l) 2.35 3.08 1.78; C(l) -0.65 3.07 1.79"}, "run_times": ["a search for a fragment's layers with the learned potential PET-MAD (136 atoms): 3,047 s on 16 vCPUs (AMD EPYC).", "anneals by molecular dynamics, and relaxations with a learned potential, and not DFT (112 atoms): 83 s on one shared H100.", "relaxations with a learned potential, and not DFT, 2 runs (112 to 120 atoms): 1 to 2 s each on one shared H100.", "rev-vdW-DF2 relaxation of a slab in our DFT code, 10 runs (112 to 120 atoms): 79 to 508 s each on 16 vCPUs (AMD EPYC, Intel Xeon).", "rev-vdW-DF2 single point on a slab in our DFT code, with a search for lower electronic states, 4 runs (112 to 120 atoms): 76 to 1,524 s each on 16 vCPUs (AMD EPYC, Intel Xeon).", "a search for a fragment's poses with the learned potential PET-MAD (104 atoms): 699 s on 16 vCPUs (AMD EPYC).", "a search for a fragment's poses among spectators with the learned potential PET-MAD (120 atoms): 706 s on 16 vCPUs (Intel Xeon).", "r²SCAN+rVV10 single point on a slab in our DFT code, with a search for lower electronic states, 2 runs (112 to 120 atoms): 306 to 354 s each on 16 vCPUs (AMD EPYC).", "optB88-vdW single point on a slab in our DFT code, with a search for lower electronic states, 2 runs (112 to 120 atoms): 92 to 125 s each on 16 vCPUs (Intel Xeon).", "RPBE single point on a slab in our DFT code, with a search for lower electronic states, 2 runs (112 to 120 atoms): 60 to 112 s each on 16 vCPUs (AMD EPYC, Intel Xeon).", "rev-vdW-DF2 force constants of an adsorbate by finite differences in our DFT code, 2 runs (120 atoms): 697 to 751 s each on 16 vCPUs (AMD EPYC)."]}